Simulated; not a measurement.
{"formula": "FrNiAlF6", "space_group": "Imma", "property": "lattice thermal conductivity", "of": {"temperature_K": 300}, "method": {"name": "the phonons' Boltzmann equation with three-phonon, four-phonon and isotope scattering but none by spins, and wave-like tunnelling between branches, on forces from r²SCAN+U", "program": "The DFT code, phono3py 4.13 and FourPhonon 1.3, with our own scripts for the force constants", "known_error": "In our test of r²SCAN near 300 K on 44 crystals that are bonded in three dimensions, it lay typically 13% above single crystals' measured values and 50% above polycrystals', and one in ten was off by a factor of 2. None of those was a metal or a magnet, or held hydrogen."}, "notes": ["The crystal is taken as perfectly ordered, and any mixing of its elements on one kind of site, as in a solid solution, would usually lower the conductivity, and greatly if their masses differ widely.", "The conductivity is a mean over directions, for the perfect lattice as it is at 0 K, whether or not that survives to this temperature.", "The force constants were fitted to the forces in 78 randomly displaced supercells, with Born charges found by perturbation theory with PBEsol+U, on the crystal as relaxed in that, with a U of 6.2 eV on Ni.", "The forces are those of the antiferromagnetic state that was calculated, at 0 K. Heat that the spins carry is left out, and so is their scattering of phonons. That scattering would lower the lattice's part, above all where the spins are disordered. In our test at 300 K, MnF₂, MnO and MnTe, and NiO and Fe₂O₃ with a U, came out at 0.7 to 1.4 times their measured conductivities, but Cr₂O₃ at 3.4 times.", "The strongest bonds set the cubic forces' share, which says little of a loosely held atom.", "The carriers' medians are weighted by the heat that each mode carries, and that of the free path needn't be the product of the other two. These medians follow whichever modes still carry the heat, so more scattering can raise them.", "Branches are counted from the lowest at each wavevector.", "The phonons' mesh has 350 wavevectors, and a listed mode's share of the heat is that of all its equivalent wavevectors together. The modes nearest Γ also stand for the longer waves that the mesh misses, so their shares, and those of the lowest frequencies, depend on the mesh.", "Tunnelling between branches is in the conductivity, and is left out of the shares of the heat and of the medians.", "An element's sites are numbered in the order in which the structure lists them.", "The heat capacity and the diffusivity too are the vibrations' alone.", "Fr is taken as one isotope, and the defects that radioactive decay leaves in a real crystal, which lower its conductivity, are left out.", "Wavevectors q are in the reciprocal axes of the conventional cell.", "The vibrations are calculated without spin–orbit coupling, which can shift them with such heavy atoms.", "The remaining notes are on the crystal's structure and ground state.", "Nearly all the compounds of Fr from which the hull is built are copies of like elements' compounds, so a missing competing phase is likelier than usual.", "In our tests on five chlorides and bromides, the gap in r²SCAN with a U was up to 1.5 eV too narrow. We have tested no fluoride, whose gap may be several eV too narrow.", "r²SCAN+U can choose the wrong magnetic order, or give one to a crystal that really has none."], "structure": {"cell": {"a": 7.058, "b": 7.262, "c": 10.13}, "sites": [["Fr", "4e", 0, 0.25, 0.6216], ["Ni", "4a", 0, 0, 0], ["Al", "4c", 0.25, 0.25, 0.25], ["F", "4e", 0, 0.25, 0.299], ["F", "4e", 0, 0.25, 0.9218], ["F", "16j", 0.2054, 0.0744, 0.1292]], "relaxed_in": "r²SCAN+U (U = 2.4 eV on Ni)", "starting_structure": "a guess, made by putting other elements into another crystal's structure, with its cell estimated from like compounds, by learned potentials and a fit to DFT's volumes"}, "values": {"conductivity_W_per_m_K": 2.2, "conductivity_by_axis_W_per_m_K": {"a": 2.9, "b": 1.9, "c": 1.9}, "isotopically_pure_conductivity_W_per_m_K": 2.3, "conductivity_in_100_nm_grains_W_per_m_K": 1.9, "conductivity_by_axis_within_one_100_nm_grain_W_per_m_K": {"a": 2.5, "b": 1.7, "c": 1.5}, "frequency_below_which_heat_is_carried_in_100_nm_grains_cm-1": {"50%": 125, "90%": 442}, "percent_of_heat_by_the_lowest_three_branches_in_100_nm_grains": 23, "lattice_thermal_diffusivity_mm2_per_s": 0.95, "isochoric_heat_capacity_MJ_per_m3_K": 2.36, "heat_carriers": {"median_free_path_nm": 3.4, "median_speed_km_per_s": 1.9, "median_lifetime_ps": 1.8, "percent_of_heat_capacity_that_carries_half_the_heat": 5.5}, "frequency_below_which_heat_is_carried_cm-1": {"50%": 97, "90%": 423}, "percent_of_heat_by_frequency_cm-1": {"0 to 100": 51, "100 to 200": 20, "200 to 300": 11, "300 to 400": 8, "400 to 500": 5, "500 to 600": 4, "over 600": 2}, "percent_of_heat_by_branch": {"1": 12, "2": 15, "3": 9, "4": 0, "5": 0, "6": 1, "7 to 54": 63}, "modes_that_carry_the_most_heat": [{"branch": 1, "at": "q = (0, 0, 1/5)", "equivalent_wavevectors": 2, "frequency_cm-1": 16, "speed_km_per_s": 2.1, "lifetime_ps": 100, "percent_of_heat": 3.6}, {"branch": 3, "at": "q = (0, 0, 1/5)", "equivalent_wavevectors": 2, "frequency_cm-1": 29, "speed_km_per_s": 3.6, "lifetime_ps": 34, "percent_of_heat": 3.5}, {"branch": 2, "at": "q = (1/7, 0, 1/5)", "equivalent_wavevectors": 4, "frequency_cm-1": 23, "speed_km_per_s": 1.9, "lifetime_ps": 48, "percent_of_heat": 2.6}, {"branch": 2, "at": "q = (1/7, 0, 0)", "equivalent_wavevectors": 2, "frequency_cm-1": 18, "speed_km_per_s": 2.4, "lifetime_ps": 55, "percent_of_heat": 2.5}, {"branch": 3, "at": "q = (1/7, 0, 0)", "equivalent_wavevectors": 2, "frequency_cm-1": 30, "speed_km_per_s": 3.2, "lifetime_ps": 28, "percent_of_heat": 2.4}, {"branch": 2, "at": "q = (0, 0, 1/5)", "equivalent_wavevectors": 2, "frequency_cm-1": 18, "speed_km_per_s": 2.3, "lifetime_ps": 58, "percent_of_heat": 2.3}, {"branch": 1, "at": "q = (0, 1/5, 0)", "equivalent_wavevectors": 2, "frequency_cm-1": 22, "speed_km_per_s": 1.9, "lifetime_ps": 50, "percent_of_heat": 2.1}, {"branch": 1, "at": "q = (1/7, 0, 1/5)", "equivalent_wavevectors": 4, "frequency_cm-1": 23, "speed_km_per_s": 2.0, "lifetime_ps": 32, "percent_of_heat": 1.9}], "heat_capacity_weighted_anharmonic_linewidth_percent_of_frequency": 2.4, "cubic_forces_at_classical_thermal_displacements_percent_of_harmonic": 19, "four_phonon_percent_of_heat_carrying_phonons_scattering": 14, "tunnelling_percent_of_conductivity": 17}, "ground_state": {"method": "r²SCAN+U", "program": "dft", "energy_above_hull_meV_per_atom": 0, "magnetic_order": "antiferromagnetic"}, "notes_on_the_results": {"notes": ["The conductivity would be 18% higher without four-phonon scattering, and 1% lower in the relaxation-time approximation.", "Our own correction for the longest sound waves, which phono3py's mesh samples poorly, gives 9% of the conductivity.", "The grains' walls are taken to scatter every phonon. The conductivity in grains includes 0.39 W/(m K) of tunnelling, which was calculated again with the walls' scattering added to the modes' widths. The values by axis within one grain include tunnelling.", "Tunnelling isn't calculated again for the mean values without four-phonon scattering and with one isotope of each element, but is held at 0.39 W/(m K).", "By the fitted force constants, the lowest optical mode at Γ is 47 cm⁻¹, moving the atoms mostly along a, with 100% of its kinetic energy on Fr; and the lowest mode of the waves that double the cell, at the zone-boundary point q = (0, 0, 1), is 25 cm⁻¹, with 48% of its kinetic energy on Fr, 39% on F (31% on F3) and 14% on Ni. Under 40 cm⁻¹ the fit can be off by tens of cm⁻¹, and can hide a weak instability. A mode can be low because its atoms are heavy, so these shares needn't show which atom is held most loosely.", "A separate calculation of its harmonic spectrum, by frozen waves, found no imaginary mode at its own wavevectors."]}, "run_times": {"this_property": ["Drawing of randomly displaced supercells: 2 s on 4 vCPUs (AMD EPYC).", "r²SCAN+U single point, 82 runs (spin-polarised): from 45 s (54 atoms, 4 k-points) to 8.0 min (90 atoms, 9 k-points) on 16 vCPUs, summing to 3.0 h.", "PBEsol+U single point (18 atoms, 48 k-points, spin-polarised): 27 s on 4 vCPUs (Intel Xeon).", "PBEsol+U single point (18 atoms, 144 k-points, spin-polarised): 17 s on 16 vCPUs (AMD EPYC).", "PBEsol+U relaxation (18 atoms, 48 k-points, spin-polarised, 5 steps): 51 s on 16 vCPUs (Intel Xeon).", "PBEsol+U single point with band energies, 2 runs (18 atoms, 144 k-points, spin-polarised): 19 s (bands at 33 k-points) and 23 s (bands at 78 k-points) on 16 vCPUs (AMD EPYC).", "PBEsol+U DFPT permittivity and Born charges with their ground state (18 atoms, 48 k-points, spin-polarised): 3.5 min on 16 vCPUs (Intel Xeon).", "phono3py and FourPhonon, phonon Boltzmann transport with three-phonon scattering and randomly sampled four-phonon processes, after a fit of force constants to given forces (18 atoms, 350 three-phonon q-points): 2.8 min on 16 vCPUs (AMD EPYC).", "Together these used 50 vCPU-hours."]}}